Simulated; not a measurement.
{"formula": "Ba2ZnUO6", "space_group": "Fm-3m", "property": "refractive index and optical absorption", "method": {"name": "r²SCAN with spin–orbit coupling, by independent particles, with the shift that would give HSE06's gap without the coupling, and without excitons, local fields or phonons", "program": "dft", "known_error": "In our tests it missed 15 measured gaps of compounds of Tl, Pb or Bi by 0.4 eV on average, mostly too low, and eight refractive indices were 4% too high."}, "notes": ["Each transition is smeared by 0.1 eV, which limits how well an onset is placed.", "The remaining notes are on the crystal's structure and ground state.", "Where empty 5f levels set the gap, that in r²SCAN can be far narrower than a hybrid functional's, and we haven't tested it against measurement.", "With spin–orbit coupling a gap in r²SCAN is usually too narrow, so it needn't be nearer the real one than the gap without."], "caution": "Some of these results are doubtful; see the notes after them.", "structure": {"cell": {"a": 8.398}, "sites": [["Ba", "8c", 0.25, 0.25, 0.25], ["Zn", "4a", 0, 0, 0], ["U", "4b", 0.5, 0.5, 0.5], ["O", "24e", 0.2523, 0, 0]], "relaxed_in": "r²SCAN", "starting_structure": "a calculated one from the Materials Project"}, "values": {"refractive_index_at_long_wavelengths": 2.04, "electronic_permittivity": 4.18, "refractive_index_at_589_nm": 2.09, "abbe_number": 32, "onset_of_direct_absorption_at_1_per_μm_eV": 3.94, "onset_above_band_gap_eV": 0.64, "onset_of_direct_absorption_at_10_per_μm_eV": 4.92, "direct_absorption_at_589_nm_per_μm": 0, "efficiency_of_an_ideal_solar_cell_0.5_μm_thick_by_direct_absorption_percent": 0.5}, "ground_state": {"method": "r²SCAN", "program": "dft", "energy_above_hull_meV_per_atom": 5, "magnetic_order": "none"}, "notes_on_the_results": {"notes": ["Every transition is moved up by 1.67 eV, which without the coupling would make the least direct gap 3.63 eV, as in HSE06. The coupling narrows r²SCAN's least direct gap by 0.31 eV, to 1.64 eV, which the shift makes 3.31 eV. It narrows r²SCAN's band gap by 0.32 eV, and the same change turns the 3.62 eV in HSE06 into 3.30 eV.", "Direct absorption that is under 1 per μm, but can still matter in a thick piece, begins at the least direct gap of 3.31 eV.", "Up to 10 eV, the mean ε₂, smoothed, has peaks of 3.1 at 5.8 eV and 5.5 at 7.2 eV.", "Without the coupling, by the same functional and shift, absorption would reach 1 per μm at 4.51 eV, which is 0.89 eV above its band gap of 3.62 eV; the index at 589 nm would be 2.10; the Abbe number would be 32.2; a film's efficiency would be 0.0%.", "With an empty 5f shell, the real absorption can begin far under HSE06's gap. UO₃'s begins about 1 eV under it (Wei et al., Chem. Sci. 16, 6744, 2025), and uranyl salts absorb from 2.5 eV (Skrodzki et al., Sci. Rep. 8, 11629, 2018), though our HSE06 gives UO₂F₂ a gap of 5.0 eV. The shift exceeds the unshifted direct gap with the coupling, so the strength of the absorption near the edge is uncertain. r²SCAN misplaces the f levels of uranium, so the transitions from or to them are unreliable."]}, "run_times": {"this_property": ["HSE06 single point with band energies (10 atoms, 4×4×4 k-mesh, bands at 2 k-points): 28 s on 16 vCPUs (AMD EPYC).", "r²SCAN+SOC single point with band energies (10 atoms, 4×4×4 k-mesh, with a search for the band edges over many further k-points): 25 s on 16 vCPUs (AMD EPYC).", "r²SCAN+SOC single point with independent-particle optics (10 atoms, 5×5×5 k-mesh, 30×30×30 k-mesh for the optics, 108 empty bands): 31 min on 16 vCPUs (AMD EPYC).", "r²SCAN single point with independent-particle optics (10 atoms, 5×5×5 k-mesh, 30×30×30 k-mesh for the optics, 54 empty bands): 2.3 min on 16 vCPUs (AMD EPYC).", "r²SCAN single point with independent-particle optics (10 atoms, 5×5×5 k-mesh, 54 empty bands): 94 s on 4 vCPUs (AMD EPYC).", "Together these used 9.3 vCPU-hours."]}}